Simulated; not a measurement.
{"formula": "HfZr2Ru5Si2", "space_group": "P4/mbm", "property": "Mössbauer parameters", "of": {"nucleus": "99Ru"}, "method": {"name": "r²SCAN", "program": "dft", "known_error": "In our tests its isomer shifts missed 11 measured ones by 0.06 mm/s on average, of a range of 1.9."}, "notes": ["The parameters are for atoms at rest. Velocities are for the γ ray of 89.4 keV. The coupling is eQVzz, for the excited level's tabulated quadrupole moment Q of +231 mb (Stone, IAEA, INDC(NDS)-0833, 2021). A site's number counts its element's sites in the structure's order.", "The isomer shift is against Ru metal, from the density at the nucleus by a straight line that is fitted to the measured shifts of 11 sites. Four of those are complex ions, which we calculated in salts of our own choice. We haven't compared this nucleus's calculated couplings with measured ones.", "Spin–orbit coupling is left out, which can move the gradients at and beside Hf. In our tests it moved some heavy elements' by next to nothing, and Bi's in Bi₂Se₃ by over half.", "Where the asymmetry is near 1, the signs and Vzz's axis say little."], "structure": {"cell": {"a": 9.82, "c": 3.257}, "sites": [["Hf", "2a", 0, 0, 0], ["Zr", "4g", 0.1735, 0.6735, 0], ["Ru", "2c", 0, 0.5, 0.5], ["Ru", "8j", 0.0699, 0.2126, 0.5], ["Si", "4g", 0.3748, 0.8748, 0]], "relaxed_in": "r²SCAN", "starting_structure": "a calculated one from the Alexandria database"}, "values": {"sites": {"Ru1": {"isomer_shift_mm_per_s": -0.24, "quadrupole_coupling_mm_per_s": 0.85, "Vzz_1e21_V_per_m2": 11.0, "asymmetry": 0.08, "Vzz_axis": "along c"}, "Ru2": {"isomer_shift_mm_per_s": -0.26, "quadrupole_coupling_mm_per_s": 0.62, "Vzz_1e21_V_per_m2": 7.94, "asymmetry": 0.87, "Vzz_axis": "along c"}}, "mean_isomer_shift_mm_per_s": -0.26}, "ground_state": {"method": "r²SCAN", "program": "dft", "energy_above_hull_meV_per_atom": 0, "magnetic_order": "none"}, "notes_on_the_results": {"notes": ["By Löwdin's projections, Ru1's d orbitals hold 7.52 electrons, and dxy + dx²−y² − (dxz + dyz)/2 − dz² is +0.05, with z along the axis of Vzz; Ru2's d orbitals hold 7.46 electrons, and dxy + dx²−y² − (dxz + dyz)/2 − dz² is +0.06, with z along the axis of Vzz. These counts move charge from anions to cations, so they compare only between sites with like neighbours, and to about 0.03 electron. A positive imbalance makes Vzz more positive, but uneven p orbitals, which aren't counted, often outweigh it."]}, "run_times": {"this_property": ["r²SCAN single point with electric field gradients, 2 runs (20 atoms): 20 s (288 k-points) and 22 s (600 k-points) on 16 vCPUs.", "r²SCAN single point (20 atoms, 288 k-points): 24 s on 16 vCPUs (Intel Xeon).", "Together these used 18 vCPU-minutes."]}}